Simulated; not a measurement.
{"title": "O in place of N, by its depth in H-covered GaN(0001)-2×2 with N adatoms", "sort": "surface segregation", "process": "epitaxy on GaN from the vapour, or its doping, pretreatment or contamination", "equation": "O (deep) + N (shallow) → O (shallow) + N (deep)", "surface": "H-covered GaN(0001)-2×2 with N adatoms: the face that ends in Ga, with one adatom over a hollow and one rest atom in each 2×2 unit. Each dangling bond bears H.", "series": [{"series": "surface segregation, as the dopant changes (its sublattice: anion sites; crystal: GaN; face: (0001)-2×2 with N adatoms; cover: H)", "what_changes": "the dopant", "here": "O"}, {"series": "surface segregation, as the face changes (dopant: O; its sublattice: anion sites; crystal: GaN; cover: H)", "what_changes": "the face", "here": "(0001)-2×2 with N adatoms"}], "method": {"slab": "The slab has 10 atomic layers, and was built at the bulk's r²SCAN+rVV10 lattice constants. Its lowest two layers are held, as is the underside's ending of H on three dangling bonds in four and BF₃ on the fourth. The top's reconstruction and cover were chosen, and weren't tested against others. The dopant was relaxed from the lattice's sites, and from those with four neighbours in the lattice also with one bond stretched. No other form, such as an interstitial, was searched for. For this record DFT relaxed all but the 45 held atoms of the slab's 150 (Ga₆₀B₃N₆₂H₁₅OF₉), in a periodic cell of 11.01 by 11.01 Å at 120° (1.05 nm²) that is 27.5 Å high.", "dft": "Plane-wave PAW DFT in our DFT code, with a cutoff of 570 eV (around which the plane waves fade out), a 2×2 mesh of k-points shifted from Γ by 0.5 and 0.5 of a step, Gaussian smearing of 0.02 eV and a dipole correction. Structures were converged on r²SCAN+rVV10's own forces, to 0.03 eV/Å unless a doubt says otherwise, by our optimiser, in which a learned potential only chooses the next point. Each energy is then a single point with a search for lower electronic states, magnetic ones included. The values in HSE06-D3(BJ), rev-vdW-DF2 and RPBE are such single points on r²SCAN+rVV10's structures, and not those methods' own minima or saddles. RPBE has no dispersion term, so can put a state that dispersion binds, as it does a large adsorbed molecule, far too high.", "search": "Each slab was relaxed by DFT from the built lattice, with no search for rebuilt forms, so a lower form may exist.", "warnings": "The optimiser's points go through the program's interface for dynamics, which can warn of a trajectory's energy whenever the search jumps to an unrelated structure. A real change of electronic state at a given structure shows against its single point, and is then listed as a doubt."}, "known_errors": ["This sort of step missed our check against measurements. Against 6 measured segregation enthalpies on Si(001) and Ge(001), r²SCAN+rVV10 was off by 0.29 eV on average (53% of their mean size), and too low in 4. On the same structures the error was 0.30 eV (53%) in HSE06-D3(BJ), 0.26 eV (47%) in rev-vdW-DF2, 0.28 eV (51%) in RPBE. Of 9 differences over 0.3 eV between those cases, r²SCAN+rVV10 had the right sign in 8, and was off by 0.39 eV (72%) on average. The references are all one laboratory's, from growth that may not have reached equilibrium, and no compound was checked.", "On our structures, mostly of non-metals, VASP's single points repeated 133 of r²SCAN+rVV10's barriers to 0.008 eV on average (1% of their mean size), and 159 reaction energies to 0.012 eV (1%). A finer k-mesh moved such values by under 0.01 eV on average (under 1%), and by 0.17 eV at most.", "Segregation energies can depend more on the k-mesh than that average, where the dopant gives a carrier. A dopant can also give its carrier to the surface's own states, and its energy then needn't have levelled off by the deep reference's layer.", "Energies are electronic ones, extrapolated to no smearing, with no zero-point, thermal or entropy terms and no spin–orbit coupling. They hold for this slab and coverage, and the slab's size wasn't varied for this case."], "doubts": ["This thin slab has an unscreened field from the crystal's polarisation, which a thick film lacks. It shifts a charged dopant's energy with depth, so these values aren't a thick film's.", "Some of these results are doubtful; see the notes after them."], "values": [{"quantity": "segregation energy to an adatom's place", "definition": "The neutral slab's energy with the O atom there, less that with it in the sixth atomic layer, so it's negative where the shallower site is favoured. There is one O atom to 105 Å² of the face, so neither state is the dilute bulk's. Where a layer has several such sites, the lowest counts. In a covered site the O atom starts bonded to that site's H.", "eV": {"r²SCAN+rVV10": -0.5, "HSE06-D3(BJ)": -0.72, "rev-vdW-DF2": -0.36, "RPBE": -0.28}, "agreement": "The slab's 3 methods with dispersion agree on the sign, and span 0.36 eV, or 72% of r²SCAN+rVV10's value. RPBE, without dispersion, has the same sign as r²SCAN+rVV10."}, {"quantity": "segregation energy to the second atomic layer", "definition": "As for the value before, at this site.", "eV": {"r²SCAN+rVV10": -0.7, "HSE06-D3(BJ)": -0.78, "rev-vdW-DF2": -0.62, "RPBE": -0.54}, "agreement": "The slab's 3 methods with dispersion agree on the sign, and span 0.16 eV, or 23% of r²SCAN+rVV10's value. RPBE, without dispersion, has the same sign as r²SCAN+rVV10."}, {"quantity": "segregation energy to the fourth atomic layer", "definition": "As for the value before, at this site.", "eV": {"r²SCAN+rVV10": -0.3, "HSE06-D3(BJ)": -0.33, "rev-vdW-DF2": -0.26, "RPBE": -0.22}, "agreement": "The slab's 3 methods with dispersion agree on the sign, and span 0.07 eV, or 23% of r²SCAN+rVV10's value. RPBE, without dispersion, has the same sign as r²SCAN+rVV10."}], "notes": ["In HSE06-D3(BJ) the total moment of 4 of the states doesn't fit the number of electrons, since levels are partly filled over the k-points. A state with a gap may lie lower in that method."], "states": {"about": "All of these are r²SCAN+rVV10's, unless a key names another method. An atom's number is its place in the cell, and a bonded neighbour is any atom within about 1.3 times the sum of the covalent radii, which at a saddle can be a mere contact. A slab's gap and edges are those of the whole thin slab at its k-points, surface states and underside included, so they aren't the material's own. Those points omit Γ, so they can overstate even the slab's gap, and serve only to compare states. The dipole is the whole cell's, and is positive where its positive end is on top.", "each": [{"state": "O in an adatom's place", "formula": "Ga₆₀B₃N₆₂H₁₅OF₉", "forms_relaxed_by_dft": 1, "bonded_neighbours_Å": {"O143": "H149 0.96, Ga10 2.09, Ga6 2.10"}, "bader_charges_e": {"O143": -1.27}, "gap_eV": {"r²SCAN+rVV10": 0.0, "HSE06-D3(BJ)": 0.0}, "dipole_e_Å": 1.62, "positions_Å": "Ga6 3.66 3.29 18.98; Ga10 3.66 6.24 18.98; O143 3.11 4.77 20.37; H149 3.38 4.77 21.29"}, {"state": "O in the second atomic layer", "formula": "Ga₆₀B₃N₆₂H₁₅OF₉", "forms_relaxed_by_dft": 4, "bonded_neighbours_Å": {"O17": "Ga29 1.93, Ga3 2.00, Ga6 2.04, Ga7 2.04"}, "bader_charges_e": {"O17": -1.35}, "gap_eV": {"r²SCAN+rVV10": 0.0, "HSE06-D3(BJ)": 0.0}, "dipole_e_Å": 1.58, "positions_Å": "Ga3 0.90 1.56 19.00; Ga6 3.64 3.31 19.09; Ga7 1.04 4.81 19.09; O17 1.82 3.15 18.20; Ga29 1.83 3.17 16.28"}, {"state": "O in the fourth atomic layer", "formula": "Ga₆₀B₃N₆₂H₁₅OF₉", "forms_relaxed_by_dft": 4, "bonded_neighbours_Å": {"O39": "Ga51 1.97, Ga25 2.02, Ga27 2.02, Ga29 2.02"}, "bader_charges_e": {"O39": -1.35}, "gap_eV": {"r²SCAN+rVV10": 0.0, "HSE06-D3(BJ)": 0.0}, "dipole_e_Å": 1.42, "positions_Å": "Ga25 1.86 -0.05 16.40; Ga27 -0.98 1.59 16.40; Ga29 1.86 3.23 16.40; O39 0.92 1.59 15.69; Ga51 0.92 1.59 13.72"}, {"state": "O in the sixth atomic layer", "formula": "Ga₆₀B₃N₆₂H₁₅OF₉", "forms_relaxed_by_dft": 4, "bonded_neighbours_Å": {"O65": "Ga77 2.00, Ga51 2.02, Ga54 2.04, Ga55 2.04"}, "bader_charges_e": {"O65": -1.35}, "gap_eV": {"r²SCAN+rVV10": 0.0, "HSE06-D3(BJ)": 0.0}, "dipole_e_Å": 1.28, "positions_Å": "Ga51 0.88 1.52 13.81; Ga54 3.75 3.17 13.88; Ga55 0.87 4.84 13.87; O65 1.84 3.18 13.17; Ga77 1.83 3.18 11.17"}]}, "notes_on_the_results": {"doubts": ["As DFT relaxed the state “O in an adatom's place”, Ga7–O143 parted.", "The slab is bonded otherwise in the state “O in an adatom's place” than in “O in the sixth atomic layer” (Ga7–O143 parted), so the energy between them includes that rebuilding."]}, "run_times": ["r²SCAN+rVV10 relaxation in our DFT code, with the learned potential PET-MAD choosing the steps, 13 runs (150 atoms): 366 to 825 s each on 16 vCPUs (AMD EPYC, Intel Xeon).", "r²SCAN+rVV10 single point in our DFT code, with a search for lower electronic states, 13 runs (150 atoms): 204 to 402 s each on 16 vCPUs (AMD EPYC, Intel Xeon).", "rev-vdW-DF2 single point in our DFT code, with a search for lower electronic states, 4 runs (150 atoms): 184 to 274 s each on 16 vCPUs (AMD EPYC).", "RPBE single point in our DFT code, with a search for lower electronic states, 4 runs (150 atoms): 172 to 214 s each on 16 vCPUs (AMD EPYC).", "HSE06-D3(BJ) single point in our DFT code, with a search for lower electronic states, 2 runs (150 atoms): 32 s each on one H100.", "HSE06-D3(BJ) single point in our DFT code, with a search for lower electronic states, 2 runs (150 atoms): 28 to 76 s each on one H200."]}